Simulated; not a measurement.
{"formula": "Sc7Au2Se2", "space_group": "Imm2", "property": "relaxed structure and formation energy", "method": {"name": "r²SCAN", "program": "our DFT code", "known_error": "On alloys and other crystals with few anions or none in our tests, it missed measured formation enthalpies by 0.05 eV per atom and volumes by 1.5% on average. Its competing phases and elements may have used any of our builds. Put on one zero, their energies agreed within 0.13 meV per atom in nine of ten, but about one magnetic run in fifty ended in another state."}, "notes": ["A learned potential took the relaxation's first steps, and DFT finished it. No distortion of lower symmetry was looked for, except any that an order of spins or orbitals brings, so the crystal may be unstable against one.", "The values with spin–orbit coupling rest on a further run, with no atom moved and the spins started along c. All the others leave it out. In our tests on six compounds, our DFT code and VASP differed by 0.01 eV per atom on average in the coupling's effect on the formation energy.", "The hull is built from a list of measured and predicted phases of these elements, in the same method. Most of those were relaxed by a learned potential and then loosely by DFT, which in a few left the potential's cell as it was.", "In our tests the cohesive energies of 22 transition metals missed by 0.4 eV per atom on average, and a compound carries its elements' errors in proportion.", "The states at the Fermi level are averaged over about 0.1 eV.", "A label such as Sc1 counts that element's sites, in the structure's order.", "The formation energy is relative to hcp Sc (ferromagnetic in r²SCAN, unlike the real metal; the moments lower that metal by about 40 meV per Sc atom), fcc Au and trigonal Se.", "Our list of phases has no other structure of this formula, so none was compared."], "caution": "Some of these results are doubtful; see the notes after them.", "structure": {"cell": {"a": 3.766, "b": 13.989, "c": 8.887}, "sites": [["Sc", "2a", 0, 0, 0], ["Sc", "4d", 0, 0.1178, 0.4057], ["Sc", "4d", 0, 0.3187, 0.6231], ["Sc", "4d", 0, 0.3661, 0.2508], ["Au", "4d", 0, 0.2363, 0.9226], ["Se", "2a", 0, 0, 0.6568], ["Se", "2b", 0, 0.5, 0.7516]], "relaxed_in": "r²SCAN", "before_relaxation": {"source": "a calculated one, made by putting other elements into a structure from the Materials Project or the Crystallography Open Database and relaxing it with the learned potential PET-OMat", "space_group": "Imm2", "cell": {"a": 3.728, "b": 14.162, "c": 8.925}, "sites": [["Sc", "2a", 0, 0, 0], ["Sc", "4d", 0, 0.1158, 0.4066], ["Sc", "4d", 0, 0.3195, 0.6223], ["Sc", "4d", 0, 0.3677, 0.2471], ["Au", "4d", 0, 0.237, 0.921], ["Se", "2a", 0, 0, 0.6557], ["Se", "2b", 0, 0.5, 0.7506]]}}, "values": {"formation_energy_eV_per_atom": -1.025, "energy_above_hull_meV_per_atom": 32, "cohesive_energy_eV_per_atom": 4.67, "band_gap_eV": 0.0, "states_at_fermi_level_per_eV_per_atom": 0.69, "unenhanced_sommerfeld_coefficient_mJ_per_K2_per_mol_of_atoms": 1.63, "density_g_per_cm3": 6.15, "volume_Å3_per_atom": 21.28, "magnetic_order": "ferromagnetic", "kind_of_order_is_decided_in_this_method": false, "net_moment_μB_per_formula_unit": 2.12, "formation_energy_with_spin_orbit_eV_per_atom": -1.048, "band_gap_with_spin_orbit_eV": 0.0, "states_at_fermi_level_with_spin_orbit_per_eV_per_atom": 0.71, "dimensions_of_bonding": 3, "is_polar": true, "nearest_neighbours_Å": {"Sc–Au": 2.7, "Sc–Se": 2.77}, "neighbours": {"Sc1": "3 Se (2 at 2.92 and 1 at 3.05 Å), 10 Sc (4 at 3.34, 4 at 3.46 and 2 at 3.77 Å) and 2 Au at 3.38 Å", "Sc2": "3 Se (1 at 2.77 and 2 at 2.85 Å), 2 Au at 2.78 Å and 6 Sc at 3.26 to 3.61 Å", "Sc3": "3 Au (2 at 2.70 and 1 at 2.90 Å), 1 Se at 2.78 Å and 8 Sc at 3.26 to 3.41 Å", "Sc4": "2 Se at 2.78 Å, 3 Au (2 at 2.82 and 1 at 3.44 Å) and 7 Sc at 3.37 to 3.61 Å", "Au": "9 Sc (7 at 2.70 to 2.90 and 2 at 3.38 to 3.44 Å)", "Se1": "7 Sc (2 at 2.77, 4 at 2.78 and 1 at 3.05 Å)", "Se2": "8 Sc (2 at 2.78, 4 at 2.85 and 2 at 2.92 Å)"}, "shortest_distances_of_other_pairs_Å": {"Au–Au": 3.77}, "lowest_mixture_of_other_formulas": [{"formula": "Sc2Au", "space_group": "Pnma", "share_of_atoms": 0.545, "formation_energy_eV_per_atom": -0.715, "structure_is_from": "the Materials Project"}, {"formula": "ScSe", "space_group": "P6_3/mmc", "share_of_atoms": 0.364, "formation_energy_eV_per_atom": -1.836, "structure_is_by_analogy": true}, {"formula": "Sc", "share_of_atoms": 0.091}], "energy_above_that_mixture_meV_per_atom": 32}, "notes_on_the_results": {"notes": ["Through its 1 to 3 Se, each Sc shares a face with 0 to 1 Sc, edges with 0 to 2 Sc, and corners with 7 to 16 Sc (Sc–Se–Sc 71 to 145°). That count leaves out Au.", "The ScSe in the mixture lies 33 meV per atom below a measured form, which is in space group Fm-3m (COD 1537916).", "The magnetic order is undecided, since the lowest states are too close to rank with confidence. DFT often gives a metal weak moments that the real one lacks, so this one's may not be real."]}, "run_times": {"relaxation_and_ground_state": ["The learned potential PET-MAD, first guess at the structure, which DFT may not use (11 atoms): 12 s on 4 vCPUs (Intel Xeon).", "Our DFT code, r²SCAN single point, 13 runs: from 17 s (11 atoms, 144 k-points, light settings) to 24 min (22 atoms, 96 k-points, spin-polarised, light settings) on 4 vCPUs, summing to 52 min.", "Our DFT code, r²SCAN single point (22 atoms, 96 k-points, spin-polarised, light settings): 6 s on one H100 GPU.", "Our DFT code, r²SCAN single point, 5 runs (spin-polarised): from 46 s (11 atoms, 432 k-points) to 2.4 min (22 atoms, 270 k-points) on 16 vCPUs (AMD EPYC), summing to 6.8 min.", "Our DFT code, r²SCAN relaxation, 2 runs (spin-polarised): 63 s (11 atoms, 192 k-points, 7 steps) and 2.4 min (22 atoms, 120 k-points, 5 steps) on 16 vCPUs (AMD EPYC).", "Our DFT code, r²SCAN relaxation (22 atoms, 84 k-points, spin-polarised, 4 steps): 4.5 min on 4 vCPUs (Intel Xeon 6975P-C).", "Our DFT code, r²SCAN single point with band energies (11 atoms, 540 k-points, bands at 166 k-points, spin-polarised): 1.8 min on 16 vCPUs (Intel Xeon).", "Our DFT code, r²SCAN single point with density of states (11 atoms, 128 k-points, 1,024-point k-mesh for the density of states, spin-polarised): 37 s on 16 vCPUs (AMD EPYC).", "Our DFT code, r²SCAN+SOC single point with density of states (11 atoms, 128 k-points, 1,024-point k-mesh for the density of states): 4.1 min on 16 vCPUs (Intel Xeon).", "Together these used 8.2 vCPU-hours and 6 s of an H100."]}}